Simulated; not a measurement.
{"formula": "Sc2Ni2Zn3", "space_group": "C2/m", "property": "Bader charges", "method": {"name": "r²SCAN, with Bader's analysis of the density", "program": "our DFT code", "known_error": "In our tests on over 100 crystals, our DFT code's and VASP's mean charges of an element differed by 0.01 e in the median, and by about 0.3 e at most, in perchlorates, where our DFT code's match a calculation with all the electrons."}, "notes": ["Sites are numbered by element in the order of the structure's list, and are given only where an element's atoms differ by 0.05 e or more.", "A Bader charge is not an oxidation state: in a salt it's usually smaller, and in an alloy it also counts how the atoms share the space.", "Our own script averages the atoms' charges, and gives any maximum of the density on a bond between two like atoms of a non-metal or metalloid to those atoms.", "Electrons between the atoms, as in an electride, count as an atom's unless the density has a maximum there."], "caution": "The crystal's structure or ground state is in some doubt; see the notes after the results.", "values": {"mean_charges_e": {"Sc": 1.54, "Ni": -1.08, "Zn": -0.3}, "charges_of_unlike_sites_e": {"Zn1": -0.34, "Zn2": -0.28}, "mean_basin_volumes_Å3": {"Sc": 11.5, "Ni": 17.5, "Zn": 16.5}}, "structure": {"cell": {"a": 9.09, "b": 4.027, "c": 6.027, "beta": 103.29}, "sites": [["Sc", "4i", 0.3799, 0, 0.6436], ["Ni", "4i", 0.0965, 0, 0.6654], ["Zn", "2a", 0, 0, 0], ["Zn", "4i", 0.2942, 0, 0.1236]], "relaxed_in": "r²SCAN", "starting_structure": "a calculated one from the Alexandria database"}, "ground_state": {"method": "r²SCAN", "program": "our DFT code", "energy_above_hull_meV_per_atom": 60, "magnetic_order": "none"}, "notes_on_the_results": {"notes": ["The remaining notes are on the crystal's structure and ground state.", "The crystal lies 60 meV per atom above another structure of this formula, one built by analogy with a form of Ca₂Ni₂Zn₃, in space group C2/m too but with its atoms arranged differently."]}, "run_times": {"this_property": ["Our DFT code, r²SCAN single point with Bader charges (7 atoms, 864 k-points): 15 s on 16 vCPUs (AMD EPYC)."]}}